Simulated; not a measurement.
{"formula": "NaTiS2", "space_group": "R-3m", "property": "magnetic moments under pressure", "method": {"name": "r²SCAN, from cells of slightly less and more volume with the shape and atoms relaxed, at 0 K", "program": "dft", "known_error": "In our tests of r²SCAN on three strongly magnetic metals, the net moment's fall with pressure was within 12% of the measured one in two of them, but three times too small in YFe₂, and in 29 crystals whose d ln m/d ln V was 1 or more, another meta-GGA found no magnetic order in half, and typically differed by a factor of two in the rest."}, "notes": ["The remaining notes are on the crystal's structure and ground state.", "Without a U, r²SCAN can turn an insulating sulfide or selenide with moments into a metal, as r²SCAN did GaV₄S₈ in our tests, though most such metals had no gap in HSE06 either.", "r²SCAN can give a metal moments that are too large, or that the real one lacks, and can choose the wrong order."], "caution": "The crystal's structure or ground state is in some doubt; see the notes after the results.", "values": {"log_moment_slope_with_log_volume": 0.26, "hydrostatic_bulk_modulus_GPa": 63.0}, "structure": {"cell": {"a": 3.587, "c": 19.765}, "sites": [["Na", "3a", 0, 0, 0], ["Ti", "3b", 0, 0, 0.5], ["S", "6c", 0, 0, 0.2374]], "relaxed_in": "r²SCAN", "starting_structure": "a calculated one from the Materials Project"}, "ground_state": {"method": "r²SCAN", "program": "dft", "energy_above_hull_meV_per_atom": 0, "magnetic_order": "antiferromagnetic", "kind_of_order_is_decided_in_this_method": false}, "notes_on_the_results": {"notes": ["With 2% less and more volume (steps of 0.02 in ln V), and the shape and atoms relaxed, in the same magnetic order, the pressure changes by +1.32 and −1.20 GPa, which is a bulk modulus of 63.0 GPa. Each 1% of volume changes a by 0.30% and c by 0.41%.", "The integral of the spin density's size, which is 0.28 μB per atom, changes by −0.55% when squeezed and by +0.49% when stretched, so d ln m/d ln V is 0.26.", "The remaining notes are on the crystal's structure and ground state.", "The magnetic order is undecided, since the lowest states are too close to rank with confidence.", "The Ti ions lie on a symmetry axis and, by a rough count from the net moment, may have their d level partly filled, and no run started from a Jahn–Teller distortion that alternates from ion to ion. So r²SCAN could have missed a gap that needs such a distortion, or an order of the orbitals or charges."]}, "run_times": {"this_property": ["r²SCAN relaxation in a fixed cell, 5 runs (8 atoms, 675 k-points, spin-polarised): from 9 s (1 step) to 12 s (2 steps) on 16 vCPUs (AMD EPYC), summing to 53 s."]}}